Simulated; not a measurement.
{"formula": "Ag6RuF12", "space_group": "R-3", "property": "band gap", "method": {"name": "HSE06, without phonons or spin–orbit coupling", "program": "dft", "known_error": "In our one test on a magnet of a 4d or 5d metal HSE06's gap was about 2 eV wider than the measured one, and in 44 magnetic insulators of 3d metals it missed by 0.7 eV on average."}, "notes": ["Whether the gap is direct is judged in the zone of the magnetic cell, which is twice as large as the crystal's primitive cell and folds its bands.", "The remaining notes are on the crystal's structure and ground state.", "r²SCAN can choose the wrong magnetic order, or give one to a crystal that really has none."], "caution": "Some of these results are doubtful; see the notes after them.", "structure": {"cell": {"a": 10.084, "c": 9.777}, "sites": [["Ag", "18f", 0.0348, 0.2475, 0.6466], ["Ru", "3a", 0, 0, 0], ["F", "18f", 0.0159, 0.2261, 0.3943], ["F", "18f", 0.0526, 0.1772, 0.8924]], "relaxed_in": "r²SCAN", "starting_structure": "a calculated one from the Alexandria database"}, "values": {"band_gap_eV": 0.18, "gap_type": "indirect, but nearly direct", "least_direct_gap_eV": 0.2}, "ground_state": {"method": "r²SCAN", "program": "dft", "energy_above_hull_meV_per_atom": 12, "band_gap_eV": 0.22, "magnetic_order": "antiferromagnetic"}, "notes_on_the_results": {"notes": ["HSE06's state is the lower of two that were found with the d or f orbitals filled differently, by 3 meV per atom.", "The remaining notes are on the crystal's structure and ground state.", "The ground state leaves out spin–orbit coupling, which is strong on Ru, and can change or remove the moments, and with them the order and any gap."]}, "run_times": {"this_property": ["HSE06 single point with band energies (38 atoms, 16 k-points, bands at 6 k-points, spin-polarised): 1.8 min on 32 vCPUs (AMD EPYC).", "PBEsol+U single point, 5 runs (38 atoms, 9 k-points, spin-polarised): 36 to 52 s each on 4 vCPUs (AMD EPYC), summing to 3.7 min.", "PBEsol+U single point, 4 runs (38 atoms, 9 k-points, spin-polarised): 2.2 to 4.2 min each on 16 vCPUs (AMD EPYC), summing to 13 min.", "PBEsol+U search for the lowest filling of the orbitals (38 atoms, 9 k-points, spin-polarised, light settings): 5.7 min on 16 vCPUs (AMD EPYC).", "PBEsol+U single point (38 atoms, 9 k-points, spin-polarised): 27 s on 4 vCPUs (AMD EPYC).", "HSE06 single point with band energies, 6 runs (38 atoms, 16 k-points, spin-polarised): from 37 min to 55 min (both of those: bands at 19 k-points) on 32 vCPUs (AMD EPYC), summing to 4.8 h.", "Together these used 159 vCPU-hours."]}}